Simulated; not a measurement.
{"formula": "CaF2", "space_group": "Fm-3m", "property": "a dopant's or impurity's charge states, levels and formation energy", "of": {"defect": "Pt on Ca's site"}, "series": ["Guests on Ca's site in CaF2 (Fm-3m)", "Pt on Ca's site in different crystals"], "results": {"r²SCAN": {"method": {"name": "r²SCAN supercell at one k-point, searched from several starting structures in PBEsol, corrected for its size, and set against HSE06's band edges", "program": "VASP 6.6.1 for the supercells and the alignment of the band edges, and our DFT code for the host's permittivities, gap in HSE06 and competing phases, with our own scripts for the search, the relaxations and the size correction", "known_error": "As it's run here, against 33 measured levels of 4d and 5d metals on a site (21 in Si or Ge), this method was 0.18 eV off on average, or 14% of the gap (35% at worst), and mostly too high, where guessing mid-gap is 26% off. Any that it didn't find in the gap (5) count as at its edge. That passed our mark. The tests of the method as it's run here weren't blind: the calculation, and our rules for which values count, were refined after results on those cases had been seen, though nothing was fitted to them. Formation energies were checked only for 8 interstitial 3d metals in Si, and were 0.43 eV (16%) from measured ones on average, and mostly too low.", "formation_energies": "They are VASP's, and aren't shifted to our DFT code's, since no repeat in that code gave one. Only one of the host's elements is set by our DFT code's formation energy of the host. VASP's PAW files here are lighter, and on 247 binary compounds such files' formation energies differed from our DFT code's by 2% on average, but by up to 0.6 eV an ion in oxides."}, "values": {"stable_charges": null, "transition_levels": null, "formation_energy_with_fermi_level_at_valence_band_top_eV": null, "formation_energy_with_fermi_level_in_mid_gap_eV": null}}, "HSE06": {"method": {"name": "HSE06 supercell at one k-point, with the atoms relaxed from where r²SCAN left them after a search in PBEsol, and corrected for its size", "program": "Our DFT code, after the semilocal runs in VASP 6.6.1, with our own scripts for the search, the relaxations and the size correction", "known_error": "As it's run here, against 33 measured levels of 4d and 5d metals on a site (21 in Si or Ge), this method was 0.12 eV off on average, or 10% of the gap (32% at worst), and mostly too high, where guessing mid-gap is 26% off. Any that it didn't find in the gap (6) count as at its edge. That passed our mark. The tests of the method as it's run here weren't blind: the calculation, and our rules for which values count, were refined after results on those cases had been seen, though nothing was fitted to them."}, "values": {"stable_charges": null, "transition_levels": null}}, "DD-RSH-CAM": {"method": {"name": "DD-RSH-CAM supercell at one k-point, with the atoms relaxed from where r²SCAN left them after a search in PBEsol, and corrected for its size", "program": "Our DFT code, after the semilocal runs in VASP 6.6.1, with our own scripts for the search, the relaxations and the size correction", "known_error": "As it's run here, against 31 measured levels of 4d and 5d metals on a site (21 in Si or Ge), this method was 0.17 eV off on average, or 13% of the gap (32% at worst), and mostly too high, where guessing mid-gap is 25% off. Any that it didn't find in the gap (6) count as at its edge. That passed our mark. It gave no value for 2 more. The tests of the method as it's run here weren't blind: the calculation, and our rules for which values count, were refined after results on those cases had been seen, though nothing was fitted to them."}, "values": {"stable_charges": null, "transition_levels": null}}}, "explaining_quantities": {"about": "These are for the first supercell, and the charges that came out stable, except those whose energy is only an estimate. Each functional relaxes from the last one's structure, and stops once it's predicted to gain under 8 meV more (16 in r²SCAN, after its first step), so distances may be a few hundredths of an Å off its own minimum, or still the last one's. One k-point can split bonds that should be equal, by as much as 6% for a soft centre in a narrow gap, and so a splitting of that size doesn't show a real distortion. A guest's move off its site may be false too. Orbitals are Kohn–Sham ones at the supercell's one k-point, which misses the band edges, and count from that functional's own valence-band top with no correction for the cell's charge, so they aren't transition levels. The nearest atoms needn't all be bonded.", "host_band_edges_on_r²SCAN's_structure_with_the_mean_potentials_aligned": {"r²SCAN": {"valence_band_top_eV": 0.0, "conduction_band_bottom_eV": 8.04}, "HSE06": {"valence_band_top_eV": -1.04, "conduction_band_bottom_eV": 8.41}}, "r²SCAN": {"moments_and_shares": "within VASP's atomic spheres", "nearest_atoms_of_the_replaced_atom_Å": {"F": [2.35, 2.35, 2.35, 2.35, 2.35, 2.35, 2.35, 2.35]}, "by_charge": {"+3": {"is_settled": false, "nearest_atoms_Å": {"F": [1.97, 1.98, 1.98, 1.98, 1.98, 1.98, 2.37, 2.38]}, "guest_off_its_site_Å": 0.0, "largest_move_of_a_host_atom_Å": 0.41, "the_cell's_moment_μB": 1, "moment_on_the_guest_μB": 0.47, "highest_filled_orbital": {"eV": -0.21, "percent_on_the_guest": 0}, "lowest_empty_orbital": {"eV": 0.84, "percent_on_the_guest": 49}}, "+2": {"is_settled": false, "nearest_atoms_Å": {"F": [1.97, 1.97, 1.97, 1.98, 1.98, 1.98, 2.77, 2.77]}, "guest_off_its_site_Å": 0.0, "largest_move_of_a_host_atom_Å": 0.47, "the_cell's_moment_μB": 0, "highest_filled_orbital": {"eV": 0.45, "percent_on_the_guest": 44}, "lowest_empty_orbital": {"eV": 3.15, "percent_on_the_guest": 63}}, "+1": {"is_settled": false, "nearest_atoms_Å": {"F": [2.01, 2.01, 2.01, 2.02, 2.32, 2.33, 2.75, 2.75]}, "guest_off_its_site_Å": 0.0, "largest_move_of_a_host_atom_Å": 0.4, "the_cell's_moment_μB": 1, "moment_on_the_guest_μB": 0.74, "highest_filled_orbital": {"eV": 1.65, "percent_on_the_guest": 62}, "lowest_empty_orbital": {"eV": 3.41, "percent_on_the_guest": 75}}, "0": {"is_settled": false, "nearest_atoms_Å": {"F": [1.98, 1.98, 1.99, 1.99], "Ca": [3.22, 3.24, 3.25, 3.26]}, "guest_off_its_site_Å": 1.19, "largest_move_of_a_host_atom_Å": 0.16, "the_cell's_moment_μB": 0, "highest_filled_orbital": {"eV": 1.89, "percent_on_the_guest": 90}, "lowest_empty_orbital": {"eV": 4.88, "percent_on_the_guest": 71}}, "-1": {"is_settled": false, "nearest_atoms_Å": {"F": [2.1, 2.1, 2.25, 2.25], "Ca": [3.18, 3.19, 3.2, 3.2]}, "guest_off_its_site_Å": 1.14, "largest_move_of_a_host_atom_Å": 0.33, "the_cell's_moment_μB": 1, "moment_on_the_guest_μB": 0.83, "highest_filled_orbital": {"eV": 3.93, "percent_on_the_guest": 75}, "lowest_empty_orbital": {"eV": 5.95, "percent_on_the_guest": 83}}, "-2": {"is_settled": false, "nearest_atoms_Å": {"F": [2.02, 2.03, 2.96, 2.98], "Ca": [3.07, 3.08, 3.1, 3.1]}, "guest_off_its_site_Å": 1.23, "largest_move_of_a_host_atom_Å": 1.16, "the_cell's_moment_μB": 0, "highest_filled_orbital": {"eV": 3.77, "percent_on_the_guest": 95}, "lowest_empty_orbital": {"eV": 7.5, "percent_on_the_guest": 65}}, "-4": {"is_settled": false, "nearest_atoms_Å": {"Ca": [2.73, 2.74, 2.76], "F": [2.95, 2.96, 3.2, 3.23, 3.24, 3.27]}, "guest_off_its_site_Å": 1.32, "largest_move_of_a_host_atom_Å": 2.2, "the_cell's_moment_μB": 0, "highest_filled_orbital": {"eV": 4.81, "percent_on_the_guest": 93}, "lowest_empty_orbital": {"eV": 8.52, "percent_on_the_guest": 26}}}}, "HSE06": {"moments_and_shares": "Hirshfeld's and Voronoi's, in our DFT code", "nearest_atoms_of_the_replaced_atom_Å": {"F": [2.35, 2.35, 2.35, 2.35, 2.35, 2.35, 2.35, 2.35]}, "by_charge": {"+2": {"is_settled": false, "nearest_atoms_Å": {"F": [1.94, 1.94, 1.94, 1.95, 1.95, 1.95, 2.83]}, "guest_off_its_site_Å": 0.01, "largest_move_of_a_host_atom_Å": 0.51, "the_cell's_moment_μB": 0, "highest_filled_orbital": {"eV": 0.38, "percent_on_the_guest": 40}, "lowest_empty_orbital": {"eV": 5.34, "percent_on_the_guest": 56}}, "+1": {"is_settled": false, "nearest_atoms_Å": {"F": [1.99, 1.99, 1.99, 1.99, 2.33, 2.33, 2.77, 2.78]}, "guest_off_its_site_Å": 0.0, "largest_move_of_a_host_atom_Å": 0.43, "the_cell's_moment_μB": 1, "moment_on_the_guest_μB": 0.74, "highest_filled_orbital": {"eV": 1.85, "percent_on_the_guest": 54}, "lowest_empty_orbital": {"eV": 5.22, "percent_on_the_guest": 69}}, "0": {"is_settled": false, "nearest_atoms_Å": {"F": [1.96, 1.96, 1.97, 1.97], "Ca": [3.22, 3.23, 3.25, 3.26]}, "guest_off_its_site_Å": 1.22, "largest_move_of_a_host_atom_Å": 0.19, "the_cell's_moment_μB": 0, "highest_filled_orbital": {"eV": 2.13, "percent_on_the_guest": 84}, "lowest_empty_orbital": {"eV": 7.12, "percent_on_the_guest": 62}}, "-1": {"is_settled": false, "nearest_atoms_Å": {"F": [2.1, 2.1, 2.23, 2.24], "Ca": [3.19, 3.2, 3.21, 3.21]}, "guest_off_its_site_Å": 1.13, "largest_move_of_a_host_atom_Å": 0.31, "the_cell's_moment_μB": 1, "moment_on_the_guest_μB": 0.81, "highest_filled_orbital": {"eV": 4.27, "percent_on_the_guest": 67}, "lowest_empty_orbital": {"eV": 7.97, "percent_on_the_guest": 72}}, "-2": {"is_settled": false, "nearest_atoms_Å": {"F": [2.01, 2.01, 2.94, 2.96], "Ca": [3.07, 3.07, 3.09, 3.09]}, "guest_off_its_site_Å": 1.26, "largest_move_of_a_host_atom_Å": 1.14, "the_cell's_moment_μB": 0, "highest_filled_orbital": {"eV": 4.35, "percent_on_the_guest": 73}, "lowest_empty_orbital": {"eV": 9.4, "percent_on_the_guest": 40}}, "-4": {"is_settled": false, "nearest_atoms_Å": {"Ca": [2.74, 2.74, 2.76], "F": [2.95, 2.97, 3.2, 3.23, 3.25, 3.29]}, "guest_off_its_site_Å": 1.31, "largest_move_of_a_host_atom_Å": 2.19, "the_cell's_moment_μB": 0, "highest_filled_orbital": {"eV": 5.42, "percent_on_the_guest": 64}, "lowest_empty_orbital": {"eV": 9.86, "percent_on_the_guest": 21}}}}, "DD-RSH-CAM": {"moments_and_shares": "Hirshfeld's and Voronoi's, in our DFT code", "nearest_atoms_of_the_replaced_atom_Å": {"F": [2.35, 2.35, 2.35, 2.35, 2.35, 2.35, 2.35, 2.35]}, "by_charge": {"+4": {"is_settled": false, "nearest_atoms_Å": {"F": [1.91, 1.91, 1.91, 1.91, 1.92, 1.92, 1.92, 1.92]}, "guest_off_its_site_Å": 0.0, "largest_move_of_a_host_atom_Å": 0.44, "the_cell's_moment_μB": 0, "highest_filled_orbital": {"eV": -0.23, "percent_on_the_guest": 0}, "lowest_empty_orbital": {"eV": 7.35, "percent_on_the_guest": 49}}, "+2": {"is_settled": false, "nearest_atoms_Å": {"F": [1.9, 1.91, 1.91, 1.91, 1.91, 1.91, 2.89, 2.89]}, "guest_off_its_site_Å": 0.0, "largest_move_of_a_host_atom_Å": 0.57, "the_cell's_moment_μB": 0, "highest_filled_orbital": {"eV": 0.4, "percent_on_the_guest": 51}, "lowest_empty_orbital": {"eV": 10.3, "percent_on_the_guest": 58}}, "+1": {"is_settled": false, "nearest_atoms_Å": {"F": [1.95, 1.95, 1.95, 1.96, 2.33, 2.33, 2.78, 2.79]}, "guest_off_its_site_Å": 0.0, "largest_move_of_a_host_atom_Å": 0.47, "the_cell's_moment_μB": 1, "moment_on_the_guest_μB": 0.81, "highest_filled_orbital": {"eV": 2.0}, "lowest_empty_orbital": {"eV": 9.92, "percent_on_the_guest": 73}}, "0": {"is_settled": false, "nearest_atoms_Å": {"F": [1.94, 1.94, 1.94, 1.94], "Ca": [3.22, 3.24, 3.25, 3.25]}, "guest_off_its_site_Å": 1.23, "largest_move_of_a_host_atom_Å": 0.24, "the_cell's_moment_μB": 0, "highest_filled_orbital": {"eV": 2.83, "percent_on_the_guest": 85}, "lowest_empty_orbital": {"eV": 12.14, "percent_on_the_guest": 64}}, "-1": {"is_settled": false, "nearest_atoms_Å": {"F": [2.14, 2.14, 2.21, 2.21], "Ca": [3.19, 3.21, 3.21, 3.21]}, "guest_off_its_site_Å": 1.12, "largest_move_of_a_host_atom_Å": 0.28, "the_cell's_moment_μB": 1, "moment_on_the_guest_μB": 0.85, "highest_filled_orbital": {"eV": 4.58, "percent_on_the_guest": 68}, "lowest_empty_orbital": {"eV": 12.64, "percent_on_the_guest": 36}}, "-2": {"is_settled": false, "nearest_atoms_Å": {"F": [2.01, 2.01, 2.92, 2.94], "Ca": [3.1, 3.1, 3.12, 3.12]}, "guest_off_its_site_Å": 1.22, "largest_move_of_a_host_atom_Å": 1.11, "the_cell's_moment_μB": 0, "highest_filled_orbital": {"eV": 6.04, "percent_on_the_guest": 75}, "lowest_empty_orbital": {"eV": 13.71, "percent_on_the_guest": 22}}, "-3": {"is_settled": false, "nearest_atoms_Å": {"F": [2.27, 2.94, 2.96, 3.08, 3.12], "Ca": [2.85, 3.02]}, "guest_off_its_site_Å": 1.14, "largest_move_of_a_host_atom_Å": 2.01, "the_cell's_moment_μB": 1, "moment_on_the_guest_μB": 0.8, "highest_filled_orbital": {"eV": 6.88, "percent_on_the_guest": 57}, "lowest_empty_orbital": {"eV": 12.14, "percent_on_the_guest": 66}}, "-4": {"is_settled": false, "nearest_atoms_Å": {"Ca": [2.77, 2.78, 2.79], "F": [2.99, 3.02, 3.05, 3.23, 3.27, 3.31, 3.34]}, "guest_off_its_site_Å": 1.3, "largest_move_of_a_host_atom_Å": 2.17, "the_cell's_moment_μB": 0, "highest_filled_orbital": {"eV": 7.38, "percent_on_the_guest": 58}, "lowest_empty_orbital": {"eV": 13.74, "percent_on_the_guest": 19}}}}}, "structure": {"host": {"relaxed_in": "r²SCAN", "relaxed_by": "our DFT code", "cell": {"a": 5.438}, "sites": [["Ca", "4a", 0, 0, 0], ["F", "8c", 0.25, 0.25, 0.25]], "starting_structure": "a measured one from the Crystallography Open Database"}, "defect_in_r²SCAN": {"supercell_vectors_Å": [[-2.719, 5.438, 8.157], [8.157, 5.438, 2.719], [-8.157, 5.438, -2.719]], "the_16_nearest_atoms_from_the_guest_by_charge_Å": {"+3, not settled": [["F", -1.2, 1.03, 1.18], ["F", 1.2, -1.04, -1.18], ["F", -1.06, 1.18, -1.18], ["F", 1.17, 1.19, 1.07], ["F", 1.05, -1.19, 1.18], ["F", -1.17, -1.2, -1.06], ["F", 1.36, 1.4, -1.35], ["F", -1.37, -1.41, 1.35], ["Ca", 0.02, 2.8, -2.76], ["Ca", 2.81, 0.06, -2.76], ["Ca", -2.81, -0.07, 2.76], ["Ca", -0.02, -2.81, 2.76], ["Ca", -2.79, 2.8, 0.02], ["Ca", 2.77, 0.0, 2.83], ["Ca", -2.77, -0.01, -2.82], ["Ca", 2.79, -2.81, -0.02]], "+2, not settled": [["F", 1.22, -0.94, -1.23], ["F", -1.22, 0.93, 1.24], ["F", -0.97, 1.24, -1.19], ["F", -1.22, -1.22, -0.97], ["F", 1.22, 1.21, 0.98], ["F", 0.97, -1.24, 1.19], ["F", 1.59, 1.64, -1.57], ["F", -1.59, -1.64, 1.58], ["Ca", 2.77, -2.77, -0.01], ["Ca", -2.77, 2.77, 0.02], ["Ca", 2.79, 0.12, -2.75], ["Ca", 0.07, 2.8, -2.74], ["Ca", -2.79, -0.12, 2.76], ["Ca", -0.07, -2.8, 2.75], ["Ca", -2.76, 0.0, -2.79], ["Ca", 2.75, 0.0, 2.8]], "+1, not settled": [["F", -1.27, 1.02, 1.18], ["F", 1.27, -1.01, -1.19], ["F", -1.25, -1.18, -1.05], ["F", 1.25, 1.19, 1.04], ["F", 1.27, -1.39, 1.37], ["F", -1.26, 1.39, -1.37], ["F", -1.56, -1.62, 1.57], ["F", 1.57, 1.63, -1.57], ["Ca", -2.71, 2.72, -0.03], ["Ca", 2.72, -2.72, 0.02], ["Ca", -2.72, 0.06, -2.74], ["Ca", 2.72, -0.05, 2.73], ["Ca", -2.76, -0.08, 2.74], ["Ca", 2.76, 0.09, -2.74], ["Ca", -0.02, -2.77, 2.73], ["Ca", 0.01, 2.76, 2.76]], "0, not settled": [["F", -0.14, -1.4, 1.39], ["F", -0.15, -1.39, -1.4], ["F", -0.15, 1.41, -1.39], ["F", -0.14, 1.41, 1.39], ["Ca", -1.6, 0.0, 2.8], ["Ca", -1.63, 0.0, -2.8], ["Ca", -1.62, -2.82, 0.0], ["Ca", -1.62, 2.83, 0.0], ["F", 2.6, -1.46, 1.47], ["F", 2.6, 1.47, 1.47], ["F", 2.62, -1.44, -1.47], ["F", 2.61, 1.46, -1.47], ["F", -2.85, -1.37, 1.38], ["F", -2.85, 1.38, 1.38], ["F", -2.86, -1.37, -1.36], ["F", -2.86, 1.39, -1.37]], "-1, not settled": [["F", -1.48, -1.47, -0.23], ["F", 1.49, 1.46, -0.24], ["F", 1.58, -1.57, -0.34], ["F", -1.57, 1.58, -0.33], ["Ca", -2.75, 0.01, -1.6], ["Ca", 2.75, -0.01, -1.62], ["Ca", 0.0, 2.77, -1.61], ["Ca", 0.02, -2.77, -1.61], ["F", -1.49, 1.46, 2.57], ["F", 1.48, -1.46, 2.59], ["F", 1.49, 1.47, 2.6], ["F", -1.49, -1.48, 2.59], ["F", -1.38, -1.38, -2.93], ["F", 1.36, 1.38, -2.95], ["F", -1.37, 1.36, -2.97], ["F", 1.36, -1.38, -2.99]], "-2, not settled": [["F", -1.48, -1.37, -0.1], ["F", 1.47, 1.39, -0.11], ["F", -2.03, 2.03, -0.73], ["F", 2.04, -2.04, -0.74], ["Ca", 0.06, -2.67, -1.51], ["Ca", 2.68, -0.06, -1.52], ["Ca", -0.05, 2.7, -1.52], ["Ca", -2.71, 0.07, -1.51], ["F", -1.51, 1.45, 2.62], ["F", 1.45, -1.47, 2.65], ["F", 1.47, 1.48, 2.69], ["F", -1.51, -1.48, 2.7], ["F", -1.4, -1.38, -2.86], ["F", 1.36, 1.38, -2.88], ["F", 1.32, -1.35, -3.05], ["F", -1.37, 1.34, -3.04]], "-4, not settled": [["Ca", -0.61, 1.87, 1.9], ["Ca", 1.93, -0.59, 1.85], ["Ca", 1.88, 1.92, -0.62], ["F", 1.08, -2.54, 1.04], ["F", 1.03, 1.03, -2.58], ["F", -2.6, 1.11, 1.02], ["F", -2.24, -2.19, 0.66], ["F", 1.88, 1.86, 1.85], ["F", 0.74, -2.19, -2.28], ["F", -2.24, 0.74, -2.27], ["F", 0.47, 3.46, 0.55], ["F", 0.58, 0.53, 3.5], ["F", 3.54, 0.61, 0.46], ["F", -2.21, -2.22, -2.29], ["Ca", -3.38, -0.71, 1.93], ["Ca", -0.76, -3.4, 1.91]]}}}, "notes": {"on all the methods": ["Charges from +4 to −4 were calculated, in a supercell of 60 atoms whose images lie 10.2 Å apart. There, at one mean-value k-point, away from Γ, VASP relaxed 33 defect structures with PBEsol, and then, with r²SCAN, the best at each charge that the defect held. A relaxation stops, often at its first step in the second functional, once it is predicted to gain under 4 meV more in the first or 8 meV in the second (16 after its first step), and that gain is counted. One that runs out of steps may have up to 50 meV left. The size correction (after Kumagai and Oba) uses a static permittivity of 7.2.", "Only the nearest neighbours are listed, so longer bonds may be left out.", "Every value leaves out spin–orbit coupling, which in r²SCAN hardly changes the host's gap. It is strong in the 5d shell of Pt, so any level or spin that involves that shell is less sure.", "The host was relaxed with its symmetry kept. On a coarser k-mesh that both codes took, VASP's gap with the supercell's PAW files differs from our DFT code's in HSE06 by −0.006 eV (−0.1%), and in DD-RSH-CAM by −0.030 eV (−0.2%).", "DD-RSH-CAM's share of exact exchange comes from the electronic permittivity in r²SCAN, and wasn't made self-consistent. Fitted to the screening in the random-phase approximation on r²SCAN's bands, its inverse range is 1.51 Å⁻¹.", "The search can miss a lower structure. In the quickest 59 settled defects of a random sample, twelve further random starting structures at each charge that they held lowered the least energy at some Fermi level by over 0.1 eV in 8, in r²SCAN's first supercell, and by up to 1.3 eV (26% of that gap). This record's search had no such random structures.", "To scale any error here, 0.1 eV is 1.1% of this crystal's gap in HSE06. The tests and other runs of ours that the methods' notes cite mostly used earlier builds of the programs."], "on r²SCAN": ["The band edges are HSE06's, by our DFT code, 9.4 eV apart, with the top placed by VASP. Aligned by the mean electrostatic potential, HSE06's valence-band top lies 1.04 eV below r²SCAN's, and its conduction-band bottom 0.37 eV above r²SCAN's, whose gap is 8.04 eV with the supercell's settings. Unless it is said below, a deep level stays put while those edges move, so its depth changes by that edge's shift.", "The defect's levels aren't settled, since at a charge of +4, +3 and 0 a run didn't finish or didn't settle.", "The study goes on without counting those runs of the defect, so none of the numbers below is settled. It takes more than one electron at once, but there the charge −3 lies 0.03 eV higher, so near that a negative U isn't shown.", "At a charge of +2, it has 6 F at 1.98 Å, where Ca had 8 F at 2.35 Å (of which 2 F are now 2.77 Å away). At a charge of +1, with one unpaired electron and 76% of the atoms' spin on one Pt, it has 6 F at 2.01 to 2.33 Å, where Ca had 8 F at 2.35 Å (of which 2 F are now 2.75 Å away). At a charge of +3, with one unpaired electron and 92% of the atoms' spin on one Pt and two F, it has 8 F at 1.97 to 2.38 Å, where Ca had 8 F at 2.35 Å. At a charge of 0, it has 4 F at 1.98 Å, where Ca had 8 F at 2.35 Å (of which 4 F are now 3.33 Å away), and lies 1.2 Å off the site. At a charge of −1, with one unpaired electron and 82% of the atoms' spin on one Pt, it has 4 F at 2.10 to 2.25 Å, where Ca had 8 F at 2.35 Å (of which 4 F are now 3.33 Å away), and lies 1.1 Å off the site.", "Formation energy, not settled: 2.09 eV with the Fermi level in mid-gap (−4.90 eV at the valence-band top and −7.98 eV at the conduction-band bottom), under the conditions of growth that favour the defect most, with chemical potentials, counted from the elements at 0 K, of 0.00 eV for Pt and −8.72 eV for Ca, in equilibrium with elemental Pt and solid CaPtF₆ from the Materials Project. Where the energy is below zero, the defect would form until it had moved the Fermi level.", "At a charge of +1 the defect can capture an electron from the conduction-band bottom, which frees 5.66 eV. Its luminescence isn't settled, since its levels aren't, so these numbers are only for information. The atoms then move, by 16.6 amu^½ Å in mass-weighted distance, and give 2.21 eV to phonons, so the emission peaks at 3.44 eV. Of that relaxation, 0.67 eV is the correction for the cell's size, mostly for the ions' polarisation beyond it. The motion and its forces are only those within the cell. By the forces that set off that motion, the phonons' mean energy is 45 meV, and so the Huang–Rhys factor is 50. That makes the band 0.74 eV wide at half its height in the cold, and 0.89 eV at 300 K. The two states' parabolas cross 1.3 eV up, which is the classical barrier to capture without light. Any error in HSE06's gap passes into these energies.", "At a charge of +4, +3 and 0 at least one starting structure didn't settle, or moved atoms too far out for this cell, and is left out. Where Pt has a partly filled d or f shell, its levels are less sure, since r²SCAN misplaces such a shell.", "The chemical potentials rest on energies at 0 K in r²SCAN, by our DFT code, of the elements, the host and any competing phases, each relaxed within its symmetry and searched for lower magnetic states in small cells. Those phases were picked from lists of known and predicted crystals by earlier calculations and learned potentials' estimates, so one may have been missed. Unmeasured cells that seem to be only the host with a little of the guest weren't counted."], "on HSE06": ["The defect's levels aren't settled, since at a charge of +4, +3 and 0 a run didn't finish or didn't settle. The study goes on without counting those runs of the defect, so none of the numbers below is settled.", "Our DFT code then relaxed the perfect cell and nine of the defect's structures in HSE06, on the same lattice. The perfect cell's atoms hardly moved. The valence-band top is the perfect cell's highest level, moved by HSE06's step from its k-point to the true top, and the gap of 9.4 eV is HSE06's by our DFT code.", "At each structure's end our DFT code searched for a lower electronic state, with the net spin free. The atoms were held in that search, so it can miss a state that is lower only once they have moved. For the states that count it found none more than 0.03 eV lower.", "It takes more than one electron at once, but there the charge −3 lies 0.09 eV higher, so near that a negative U isn't shown.", "At a charge of +1, with one unpaired electron and 74% of the atoms' spin on one Pt, it has 6 F at 1.99 to 2.33 Å, where Ca had 8 F at 2.35 Å (of which 2 F are now 2.77 Å away). At a charge of 0, it has 4 F at 1.96 Å, where Ca had 8 F at 2.35 Å (of which 4 F are now 3.39 Å away), and lies 1.2 Å off the site. At a charge of −1, with one unpaired electron and 79% of the atoms' spin on one Pt, it has 4 F at 2.10 to 2.24 Å, where Ca had 8 F at 2.35 Å (of which 4 F are now 3.32 to 3.35 Å away), and lies 1.1 Å off the site. At a charge of −2, it has 2 F at 2.01 Å, where Ca had 8 F at 2.35 Å (of which 6 F are now 2.94 to 3.49 Å away), and lies 1.3 Å off the site, and 2 F atoms have moved 1.1 Å away from the defect's site.", "The defect's own relaxation in HSE06 gained 0.12 eV at +4, 0.07 eV at +3, 0.08 eV at +2, 0.05 eV at +1, 0.03 eV at 0, 0.01 eV at −1, 0.02 eV at −2, 0.02 eV at −3 and 0.02 eV at −4.", "At a charge of +1 the defect can capture an electron from the conduction-band bottom, which frees 5.76 eV. Its luminescence isn't settled, since its levels aren't, so these numbers are only for information. The atoms then move, by 17.2 amu^½ Å in mass-weighted distance, and give 2.34 eV to phonons, so the emission peaks at 3.42 eV. Of that relaxation, 0.68 eV is the correction for the cell's size, mostly for the ions' polarisation beyond it. The motion and its forces are only those within the cell. By the forces that set off that motion, the phonons' mean energy is 45 meV, and so the Huang–Rhys factor is 52. That makes the band 0.77 eV wide at half its height in the cold, and 0.91 eV at 300 K. The two states' parabolas cross 1.3 eV up, which is the classical barrier to capture without light. Any error in HSE06's gap passes into these energies.", "At a charge of +4, +3 and 0 at least one starting structure didn't settle, or moved atoms too far out for this cell, and is left out. Where Pt has a partly filled d or f shell, its levels are less sure, since its starting structures and spins come from semilocal functionals, and a hybrid too can misplace such a shell."], "on DD-RSH-CAM": ["The defect's levels aren't settled, since at a charge of +4, +3 and 0 a run didn't finish or didn't settle. The study goes on without counting those runs of the defect, so none of the numbers below is settled.", "Our DFT code then relaxed the perfect cell and nine of the defect's structures in DD-RSH-CAM, on the same lattice. The perfect cell's atoms hardly moved. The valence-band top is the perfect cell's highest level, moved by DD-RSH-CAM's step from its k-point to the true top, and the gap of 13.3 eV is DD-RSH-CAM's by our DFT code. DD-RSH-CAM's share of exact exchange falls from 100% at short range to 46% at long range, which is the inverse of the crystal's electronic permittivity, and is half way between at 0.3 Å.", "At each structure's end our DFT code searched for a lower electronic state, with the net spin free. The atoms were held in that search, so it can miss a state that is lower only once they have moved. For the states that count it found none more than 0.03 eV lower.", "As the Fermi level rises through the gap, the defect's charge goes from +4 to +2, then +1, then 0, then −1, then −2, then −3, then −4. (+4/+2) lies 1.80 eV above the valence-band top and 11.55 eV below the conduction-band bottom.", "That puts (+3/+2) 9.08 eV, (+2/+1) 6.60 eV, (+1/0) 5.66 eV, (0/−1) 3.72 eV, (−1/−2) 3.06 eV and (−2/−4) 1.64 eV below HSE06's conduction-band bottom.", "At a charge of +2, it has 6 F at 1.91 Å, where Ca had 8 F at 2.35 Å (of which 2 F are now 2.89 Å away). At a charge of +1, with one unpaired electron and 81% of the atoms' spin on one Pt, it has 6 F at 1.95 to 2.33 Å, where Ca had 8 F at 2.35 Å (of which 2 F are now 2.79 Å away). At a charge of +4, it has 8 F at 1.92 Å, where Ca had 8 F at 2.35 Å. At a charge of 0, it has 4 F at 1.94 Å, where Ca had 8 F at 2.35 Å (of which 4 F are now 3.44 Å away), and lies 1.2 Å off the site. At a charge of −1, with one unpaired electron and 82% of the atoms' spin on one Pt, it has 4 F at 2.14 to 2.21 Å, where Ca had 8 F at 2.35 Å (of which 4 F are now 3.37 Å away), and lies 1.1 Å off the site.", "The defect's own relaxation in DD-RSH-CAM gained 0.69 eV at +4, 0.45 eV at +3, 0.37 eV at +2, 0.16 eV at +1, 0.10 eV at 0, 0.06 eV at −1, 0.08 eV at −2, 0.09 eV at −3 and 0.08 eV at −4.", "At a charge of +1 the defect can capture an electron from the conduction-band bottom, which frees 7.09 eV. Its luminescence isn't settled, since its levels aren't, so these numbers are only for information. The atoms then move, by 17.5 amu^½ Å in mass-weighted distance, and give 2.58 eV to phonons, so the emission peaks at 4.51 eV. Of that relaxation, 0.71 eV is the correction for the cell's size, mostly for the ions' polarisation beyond it. The motion and its forces are only those within the cell. By the forces that set off that motion, the phonons' mean energy is 48 meV, and so the Huang–Rhys factor is 53. That makes the band 0.83 eV wide at half its height in the cold, and 0.97 eV at 300 K. The two states' parabolas cross 2.0 eV up, which is the classical barrier to capture without light. Any error in DD-RSH-CAM's gap passes into these energies.", "At a charge of +4, +3 and 0 at least one starting structure didn't settle, or moved atoms too far out for this cell, and is left out. Where Pt has a partly filled d or f shell, its levels are less sure, since its starting structures and spins come from semilocal functionals, and a hybrid too can misplace such a shell.", "No charge more positive than +4 was calculated, though it may reach one, so a level may be missing, and the formation energy too high."]}, "run_times": ["HSE06 single point, with a search for lower states, in our DFT code, 2 runs (60 atoms): 194 to 423 s each on 8 vCPUs (AMD EPYC, Intel Xeon).", "HSE06 relaxation, with a search for lower states, in our DFT code, 11 runs (60 atoms): 82 to 2,055 s each on 8 vCPUs (AMD EPYC, Intel Xeon).", "HSE06 band edges of the host in our DFT code (3 atoms): 7 s on 16 vCPUs (AMD EPYC).", "DD-RSH-CAM single point, with a search for lower states, in our DFT code, 2 runs (60 atoms): 270 to 401 s each on 8 vCPUs (AMD EPYC, Intel Xeon).", "DD-RSH-CAM relaxation, with a search for lower states, in our DFT code, 11 runs (60 atoms): 139 to 2,897 s each on 8 vCPUs (AMD EPYC, Intel Xeon).", "DD-RSH-CAM band edges of the host in our DFT code (3 atoms): 8 s on 16 vCPUs (AMD EPYC)."]}